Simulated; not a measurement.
{"title": "On fluorinated monoclinic HfO₂(-111), with 18.3 F per nm², one Hf atom takes 1 C₂H₅ in exchange for the surface's halide", "sort": "ligand exchange", "process": "A model of a step in thermal atomic layer etching. Materials and reagents are varied systematically, so this pair needn't be a known or workable etch.", "surface": "fluorinated monoclinic HfO₂(-111), with 18.3 F per nm². The reacting atom is one of the top Hf atoms, chosen for its bonds to F. As prepared it has 5 F and 3 O as neighbours, of which 1 F is terminal. But the starting surface here is a rebuilt form that a search found, 1.19 eV below the prepared one in r²SCAN+rVV10, in which the Hf atom has already come out onto the surface, 6.3 Å from its site, and has 6 F as neighbours. An O and an F have also traded sites 8 Å from that atom, which gives 0.2 eV of that gain.", "notation": "Each energy is that of its equation's right side less the left, so it's negative where energy is released. What isn't in square brackets is a gas.", "series": [{"series": "On fluorides and fluorinated surfaces, a metal atom takes 1 C₂H₅ in exchange for the surface's halide", "what_changes": "the surface", "here": "fluorinated monoclinic HfO₂(-111), with 18.3 F per nm²"}, {"series": "On surfaces of HfO₂ that end in a halide, a metal atom takes 1 C₂H₅ in exchange for the surface's halide", "what_changes": "the face or the site", "here": "fluorinated monoclinic HfO₂(-111), with 18.3 F per nm²"}, {"series": "On fluorinated monoclinic HfO₂(-111), with 18.3 F per nm², one Hf atom takes 1 of an anionic ligand in exchange for the surface's halide", "what_changes": "the ligand", "here": "C₂H₅"}, {"series": "On fluorinated monoclinic HfO₂(-111), with 18.3 F per nm², one Hf atom takes one C₂H₅ after another", "what_changes": "their number", "here": 1}], "method": {"slab": "The slab was cut from the bulk crystal, with 3 trilayers, of which the lowest is held. Some of the top layer's O were each exchanged for two F, at places that were sought with the learned potential PET-MAD and ranked in r²SCAN+rVV10. That layer is an oxyfluoride, with about a quarter of the F below the surface. Its back has the same ending, which is held too. For this record DFT relaxed all but the 48 held atoms of the slab's 132 (Hf₃₆O₄₈F₄₈), in a periodic cell of 11.87 by 12.09 Å at 114° (1.31 nm²) that is 30 Å high.", "dft": "Plane-wave PAW DFT in our DFT code, with a cutoff of 570 eV (around which the plane waves fade out), the Γ point alone, Gaussian smearing of 0.02 eV and a dipole correction. Each gas is one molecule in a box, at the same cutoff. Structures were converged on r²SCAN+rVV10's own forces, to 0.03 eV/Å unless a doubt says otherwise, by our optimiser, in which a learned potential only chooses the next point. Each energy is then a single point with a search for lower electronic states, magnetic ones included. The values in HSE06-D3(BJ), rev-vdW-DF2, RPBE and ωB97M-V are such single points on r²SCAN+rVV10's structures, and not those methods' own minima or saddles. RPBE has no dispersion term, so can put a state that dispersion binds, as it does a large adsorbed molecule, far too high.", "search": "Each changed surface was searched with the potential PET-MAD-S 1.6, learned from r²SCAN without spin, with D3(BJ) added, in 576 to 816 relaxations from random starts, short hot dynamics, ligands placed anew and hops of anions. Only forms in which every ligand is whole and bonded to the reacting atom, and no other metal atom has moved by over 1.6 Å, were counted. Those counts include a deeper search, from new starts and with more moves of anions, for the starting surface, the surface with 1 C₂H₅ on its Hf atom and 1 F fewer and the surface without its Hf atom and 4 F. The prepared surface stays the start unless DFT puts another form over 0.1 eV lower. A further search began from a form of the state before that DFT had relaxed. More starts were then made from these states' forms and their relatives' (with other ligands, or more or fewer, on this slab or a like one), and most were first relaxed and ranked with a second learned potential. Such a start led DFT to the given form of [the starting surface], [the surface with 1 C₂H₅ on its Hf atom and 1 F fewer] and [the surface without its Hf atom and 4 F]. This record's counts and times leave out that ranking, and the starts that weren't kept. Molecules' shapes and spins were searched with the learned potential OrbMol-v2. DFT relaxed the lowest one or few of each, and its own lowest is given. A lower form may exist."}, "known_errors": ["This sort missed our check against the temperatures at which chlorosilanes and TiCl₄ begin to etch fluoride powders, which tests only an order. Over 17 cases, the energy of an atom's whole removal from one flat face in r²SCAN+rVV10 put 28 of 38 like pairs (74%) in the measured order, where the mark was 75% and chance gives 50%. Those cases rest on seven slabs, and no other ligand or sort of surface was tested.", "A search with twice the effort and another seed led DFT to a form of one of the changed surfaces over 0.1 eV lower in 11 of 46 repeated cases (by up to 1.33 eV). Those repeats were made without any deeper search. On halides, slabs with 1.5 to 2.1 times the atoms changed 12 cases' energies by 0.076 eV on average (2.1% of their mean size), and by at most 0.22. VASP, on the same structures and where it found the same total moments, changed 26 cases' energies by 0.035 eV on average (1.3% of their mean size), and by at most 0.18. A finer k-mesh changed 24 cases' energies by 0.007 eV on average (0.2% of their mean size), and by at most 0.08.", "With two or more ligands on the atom, one search alone can miss a far lower form. ", "Molecules and crystals passed our check of the changes between like cases, against measured or tabulated enthalpies, which include the vibrations that these energies lack. r²SCAN+rVV10's mean errors, with their shares of the enthalpies' mean size, were 0.17 eV (5%) for 19 sublimations of halides, 0.10 eV (9%) for 13 gaseous dimers and adducts, 0.31 eV (33%) for 9 gas reactions that each exchange two to four F for Cl (half of it from InF₃ alone) and 0.33 eV (35%) for 4 reactions that form gaseous acetylacetonates. In the first two groups its values mostly lie above the enthalpies. On r²SCAN+rVV10's structures the four shares were 4, 8, 50 and 52% in HSE06-D3(BJ); 11, 10, 39 and 46% in rev-vdW-DF2; 43, 42, 41 and 53% in RPBE; 4, 5, 35 and 24% in ωB97M-V.", "Energies are electronic ones, extrapolated to no smearing, with no zero-point, thermal or entropy terms and no spin–orbit coupling. They hold for this slab and coverage, and the slab's size wasn't varied for this case.", "These are differences between minima. No barrier was calculated, nor any decomposition of the ligands, and each gas is the one written molecule, though some would condense or form larger ones."], "doubts": ["Some of these results are doubtful; see the notes after them."], "values": [{"quantity": "energy to take up the last ligand from its acid", "definition": "[the starting surface] + C₂H₆ → [the surface with 1 C₂H₅ on its Hf atom and 1 F fewer] + HF", "eV": {"r²SCAN+rVV10": 2.34, "HSE06-D3(BJ)": 2.36, "rev-vdW-DF2": 2.56, "ωB97M-V": 2.3}}, {"quantity": "energy for the atom to leave with its ligands", "definition": "[the surface with 1 C₂H₅ on its Hf atom and 1 F fewer] → [the surface without its Hf atom and 4 F] + HfF₃(C₂H₅)", "eV": {"r²SCAN+rVV10": 2.79, "HSE06-D3(BJ)": 2.46, "rev-vdW-DF2": 1.9, "RPBE": -0.2, "ωB97M-V": 2.87}, "agreement": "The 4 methods with dispersion agree on the sign, and span 0.97 eV, or 35% of r²SCAN+rVV10's value. RPBE, without dispersion, has the opposite sign to r²SCAN+rVV10."}, {"quantity": "energy for the atom to leave as its plain halide", "definition": "[the starting surface] → [the surface without its Hf atom and 4 F] + HfF₄", "eV": {"r²SCAN+rVV10": 2.78, "HSE06-D3(BJ)": 2.59, "rev-vdW-DF2": 2.19, "RPBE": 1.03, "ωB97M-V": 2.87}, "agreement": "The 4 methods with dispersion agree on the sign, and span 0.68 eV, or 24% of r²SCAN+rVV10's value. RPBE, without dispersion, has the same sign as r²SCAN+rVV10."}, {"quantity": "energy of the whole removal from this site", "definition": "[the starting surface] + C₂H₆ → [the surface without its Hf atom and 4 F] + HfF₃(C₂H₅) + HF", "eV": {"r²SCAN+rVV10": 5.13, "HSE06-D3(BJ)": 4.82, "rev-vdW-DF2": 4.46, "RPBE": 3.34, "ωB97M-V": 5.16}, "agreement": "The 4 methods with dispersion agree on the sign, and span 0.70 eV, or 14% of r²SCAN+rVV10's value. RPBE, without dispersion, has the same sign as r²SCAN+rVV10."}, {"quantity": "energy to take up the last ligand from another reagent", "definition": "[the starting surface] + Zn(C₂H₅)₂ → [the surface with 1 C₂H₅ on its Hf atom and 1 F fewer] + ZnF(C₂H₅)", "eV": {"r²SCAN+rVV10": 1.02, "HSE06-D3(BJ)": 1.15, "rev-vdW-DF2": 1.3, "ωB97M-V": 1.04}}, {"quantity": "energy of the whole removal from this site by that reagent", "definition": "[the starting surface] + Zn(C₂H₅)₂ → [the surface without its Hf atom and 4 F] + HfF₃(C₂H₅) + ZnF(C₂H₅)", "eV": {"r²SCAN+rVV10": 3.81, "HSE06-D3(BJ)": 3.6, "rev-vdW-DF2": 3.19, "RPBE": 2.06, "ωB97M-V": 3.9}, "agreement": "The 4 methods with dispersion agree on the sign, and span 0.71 eV, or 19% of r²SCAN+rVV10's value. RPBE, without dispersion, has the same sign as r²SCAN+rVV10."}], "notes": ["With 1 C₂H₅, 1 of the surface's own O has changed site. That state's energy includes this, on which the methods can differ much.", "With 1 C₂H₅, the Hf atom has moved 6.4 Å from its place in the rebuilt surface."], "states": {"about": "All of these are r²SCAN+rVV10's, unless a key names another method. An atom's number is its place in the cell, and a bonded neighbour is any atom within about 1.3 times the sum of the covalent radii. A slab's gap and edges are those of the whole thin slab at its k-points, surface states and underside included, so they aren't the material's own. Where a molecule has no bound empty level, its LUMO is a state of its box. The dipole is the whole cell's, and is positive where its positive end is on top. Numbers differ from state to state. Positions are those of the reacting atom, its ligands and their bonded neighbours, or of the atoms around a vacancy, with the vacuum along +z.", "each": [{"state": "the starting surface", "formula": "Hf₃₆O₄₈F₄₈", "other_starts_relaxed_by_dft_lie_higher_by_eV": [0.22, 0.35, 0.62, 0.67, 0.68, 0.76, 0.77, 0.9, 1.19], "bonded_neighbours_Å": {"Hf112": "F127 1.88, F131 1.89, F95 1.89, F125 2.19, F130 2.20, F128 2.22"}, "bonds_that_tie_it_to_the_surface_Å": {"Hf112": [2.19, 2.2, 2.22]}, "bader_charges_e": {"Hf112": 2.85}, "gap_eV": {"r²SCAN+rVV10": 5.09, "HSE06-D3(BJ)": 6.27}, "band_edges_from_the_vacuum_eV": {"r²SCAN+rVV10": {"highest_filled": -9.91, "lowest_empty": -4.83}, "HSE06-D3(BJ)": {"highest_filled": -10.78, "lowest_empty": -4.51}}, "dipole_e_Å": -0.24, "positions_Å": "F95 0.26 -3.77 18.75; Hf112 -0.50 -2.18 18.07; F125 -1.22 -0.74 16.59; F127 -1.98 -1.86 19.19; F128 0.85 -2.43 16.33; F130 -1.84 -3.41 16.84; F131 0.70 -0.86 18.68"}, {"state": "the surface with 1 C₂H₅ on its Hf atom and 1 F fewer", "formula": "Hf₃₆C₂H₅O₄₈F₄₇", "other_starts_relaxed_by_dft_lie_higher_by_eV": [0.29, 0.35, 0.42, 0.59, 0.63, 1.23, 1.24, 1.24, 1.26], "bonded_neighbours_Å": {"Hf112": "F100 1.88, F131 2.11, F127 2.14, F122 2.19, F124 2.20, C132 2.16, C133 2.59, H137 2.21"}, "bonds_that_tie_it_to_the_surface_Å": {"Hf112": [2.11, 2.14, 2.19, 2.2]}, "ligands'_bonds_to_metal_atoms_Å": ["C₂H₅: C132–Hf112 2.16, C133–Hf112 2.59"], "rise_from_its_starting_place_Å": -0.49, "bader_charges_e": {"Hf112": 2.66, "C132": -0.42, "sum over the ligands": -0.4}, "gap_eV": {"r²SCAN+rVV10": 2.52, "HSE06-D3(BJ)": 3.43}, "band_edges_from_the_vacuum_eV": {"r²SCAN+rVV10": {"highest_filled": -6.73, "lowest_empty": -4.21}, "HSE06-D3(BJ)": {"highest_filled": -7.35, "lowest_empty": -3.92}}, "dipole_e_Å": 0.15, "positions_Å": "F100 -5.65 2.96 18.97; Hf112 -5.53 1.70 17.58; F122 -4.25 2.98 16.33; F124 -6.93 3.10 16.62; F127 -4.28 0.63 16.20; F131 -7.11 0.45 16.97; C132 -4.97 0.17 18.99; C133 -3.59 0.82 19.04; H134 -4.94 -0.84 18.58; H135 -5.47 0.16 19.95; H136 -2.78 0.16 18.72; H137 -3.46 1.71 18.35; H138 -3.36 1.26 20.02"}, {"state": "C₂H₆", "formula": "C₂H₆", "bonded_neighbours_Å": {"H1": "C2 1.09"}, "bader_charges_e": {"H1": -0.02, "C2": 0.06}}, {"state": "HF", "formula": "HF", "bonded_neighbours_Å": {"H1": "F2 0.92"}, "bader_charges_e": {"H1": 0.72, "F2": -0.72}}, {"state": "the surface without its Hf atom and 4 F", "formula": "Hf₃₅O₄₈F₄₄", "other_starts_relaxed_by_dft_lie_higher_by_eV": [0.29, 0.32, 0.35, 0.35, 0.69, 0.93, 1.0, 1.0, 1.02, 1.18], "bonded_neighbours_Å": {"F124": "Hf105 1.89", "F126": "Hf111 1.89", "F121": "Hf103 1.89", "Hf105": "F124 1.89, F100 2.22, O93 2.11, O110 2.14, O88 2.18, O86 2.21, O80 2.23", "F123": "Hf106 1.90", "Hf112": "F127 1.87, F116 2.10, F99 2.22, F113 2.43, O85 2.05, O110 2.12, O88 2.14", "Hf106": "F123 1.90, F119 2.18, O89 2.10, O108 2.12, O85 2.14, O91 2.23, O79 2.27"}, "gap_eV": {"r²SCAN+rVV10": 5.04, "HSE06-D3(BJ)": 6.23}, "dipole_e_Å": -0.01, "positions_Å": "Hf105 -3.50 9.35 14.50; Hf106 2.61 13.06 14.53; Hf112 -0.61 10.79 15.18; F121 -6.46 10.78 16.63; F123 2.82 12.85 16.41; F124 -3.72 9.42 16.38; F126 -7.11 7.24 16.94"}, {"state": "HfF₃(C₂H₅)", "formula": "HfC₂H₅F₃", "bonded_neighbours_Å": {"Hf1": "F4 1.89, F2 1.89, F3 1.89, C5 2.18"}, "bader_charges_e": {"Hf1": 2.6, "F2": -0.71, "F3": -0.71, "F4": -0.71, "C5": -0.47}, "homo_lumo_gap_eV": {"r²SCAN+rVV10": 5.52, "HSE06-D3(BJ)": 6.49}, "positions_Å": "Hf1 8.52 8.82 7.78; F2 6.79 9.38 7.27; F3 9.29 9.89 9.14; F4 9.68 8.53 6.32; C5 8.21 6.88 8.73; C6 7.27 7.04 9.94; H7 7.78 6.18 8.00; H8 9.17 6.46 9.03; H9 6.30 7.45 9.66; H10 7.70 7.71 10.70; H11 7.08 6.08 10.44"}, {"state": "HfF₄", "formula": "HfF₄", "bonded_neighbours_Å": {"Hf1": "F5 1.89, F2 1.89, F4 1.89, F3 1.89"}, "bader_charges_e": {"Hf1": 2.78, "F5": -0.69}}, {"state": "Zn(C₂H₅)₂", "formula": "ZnC₄H₁₀", "bonded_neighbours_Å": {"Zn1": "C2 1.93, C9 1.93"}, "bader_charges_e": {"Zn1": 0.78, "C9": -0.31}}, {"state": "ZnF(C₂H₅)", "formula": "ZnC₂H₅F", "bonded_neighbours_Å": {"Zn1": "F2 1.74, C3 1.90"}, "bader_charges_e": {"Zn1": 0.99, "F2": -0.72, "C3": -0.27}}]}, "notes_on_the_results": {"doubts": ["In the surface with 1 C₂H₅ on its Hf atom and 1 F fewer, 4 atoms that lay over 6 Å from the site have moved by over 0.9 Å, so its energy includes a wider rearrangement, and may depend on the cell."]}, "run_times": ["r²SCAN+rVV10 relaxation in our DFT code, with the learned potential PET-MAD choosing the steps, 36 runs (127 to 138 atoms): 49 to 341 s each on 16 vCPUs (AMD EPYC, AMD EPYC 9755, Intel Xeon).", "r²SCAN+rVV10 single point in our DFT code, with a search for lower electronic states, 36 runs (127 to 138 atoms): 107 to 444 s each on 16 vCPUs (AMD EPYC, AMD EPYC 9755, Intel Xeon).", "search for low forms with the learned potential PET-MAD and D3(BJ), 9 runs (127 to 138 atoms): 1,073 to 7,821 s each on 16 vCPUs (AMD EPYC, Intel Xeon).", "search for low forms with the learned potential PET-MAD and D3(BJ), 2 runs (132 atoms): 2,645 to 3,143 s each on 32 vCPUs (AMD EPYC).", "rev-vdW-DF2 single point in our DFT code, with a search for lower electronic states, 4 runs (127 to 138 atoms): 71 to 239 s each on 16 vCPUs (AMD EPYC, AMD EPYC 9755).", "RPBE single point in our DFT code, with a search for lower electronic states, 4 runs (127 to 138 atoms): 51 to 153 s each on 16 vCPUs (AMD EPYC, AMD EPYC 9755).", "HSE06-D3(BJ) single point in our DFT code, with a search for lower electronic states, 4 runs (127 to 138 atoms): 23 to 27 s each on one H100.", "ωB97M-V single point in our DFT code, with a search for lower electronic states, 4 runs (127 to 138 atoms): 56 to 64 s each on one H100.", "search for a molecule's low forms with the learned potential OrbMol-v2, 6 runs (2 to 15 atoms): 11 to 43 s each on 8 vCPUs (AMD EPYC, Intel Xeon).", "r²SCAN+rVV10 relaxation of a molecule in our DFT code, with the learned potential OrbMol-v2 choosing the steps, 6 runs (2 to 15 atoms): 12 to 30 s each on 16 vCPUs (AMD EPYC).", "r²SCAN+rVV10 single point of a molecule in our DFT code, with a search for lower electronic states, 6 runs (2 to 15 atoms): 32 to 57 s each on 8 vCPUs (AMD EPYC).", "rev-vdW-DF2 single point of a molecule in our DFT code, with a search for lower electronic states, 6 runs (2 to 15 atoms): 18 to 36 s each on 8 vCPUs (AMD EPYC).", "RPBE single point of a molecule in our DFT code, with a search for lower electronic states, 6 runs (2 to 15 atoms): 9 to 19 s each on 8 vCPUs (AMD EPYC).", "HSE06-D3(BJ) single point of a molecule in our DFT code, with a search for lower electronic states, 2 runs (2 to 8 atoms): 19 to 24 s each on 8 vCPUs (AMD EPYC).", "ωB97M-V single point of a molecule in our DFT code, with a search for lower electronic states, 2 runs (2 to 8 atoms): 65 to 66 s each on 8 vCPUs (AMD EPYC).", "HSE06-D3(BJ) single point of a molecule in our DFT code, with a search for lower electronic states (11 atoms): 9 s on one H100.", "ωB97M-V single point of a molecule in our DFT code, with a search for lower electronic states, 3 runs (9 to 15 atoms): 15 to 28 s each on one H200.", "HSE06-D3(BJ) single point of a molecule in our DFT code, with a search for lower electronic states, 3 runs (5 to 15 atoms): 10 to 13 s each on one H200.", "ωB97M-V single point of a molecule in our DFT code, with a search for lower electronic states (5 atoms): 17 s on one H100."]}